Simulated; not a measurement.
{"formula": "TlC6OF5", "space_group": "P-1", "property": "Seebeck coefficient against doping and temperature", "of": {"carriers": "holes"}, "method": {"name": "Boltzmann equation at a constant relaxation time, on r²SCAN's bands with spin–orbit coupling and without rVV10", "program": "The DFT code and BoltzTraP2 26.3.1", "known_error": "In our only tests with gaps over 1 eV in r²SCAN, on three oxides and TiCoSb, whose gaps reach 2.2 eV, it fell short of all 14 measured coefficients, typically by a third. Our checks add no k-points between the lines that a note describes, so a value can occasionally be off by several times what they show, above all where many bands cross near an edge, as in a supercell."}, "notes": ["Each mass is that of one parabolic band with as many holes and the same conductivity or Seebeck coefficient.", "The values without an axis are for grains of all orientations side by side. In so low a symmetry the axes are the conductivity's principal ones, which are found anew at each doping and temperature.", "While one sign of carrier conducts, the coefficient depends on how the relaxation time changes with energy, and not on its length. The second set of values has scattering in proportion to the density of states, which in doped crystals missed measurements by more, nearly always falling short, and sometimes had the wrong sign.", "The highest power factor is sought among the dopings of 10¹⁷ to 10²¹ per cm³ that give the coefficient the carriers' own sign, and leave the Fermi level within 0.5 eV of the gap.", "Doping only moves the Fermi level in the static crystal's bands, which is crude at 10²¹ per cm³. Phonon drag and polarons are left out, and whether the crystal can be so doped or so heated isn't calculated.", "The remaining notes are on the crystal's structure and ground state.", "The gap in r²SCAN+rVV10 is typically 20 to 30% too narrow, by our tests."], "caution": "Some of these results are doubtful; see the notes after them.", "values": {"net_doping_per_cm3": [1e+18, 1e+19, 1e+20, 1e+21], "seebeck_coefficient_microvolt_per_K": {"300 K": [673, 475, 280, 104], "600 K": [747, 548, 350, 154], "900 K": [776, 578, 380, 180]}, "seebeck_coefficient_with_scattering_by_density_of_states_microvolt_per_K": {"300 K": [603, 405, 210, 34], "600 K": [700, 501, 304, 114], "900 K": [745, 546, 348, 153]}, "seebeck_coefficient_by_axis_microvolt_per_K": {"best conducting": {"300 K": [689, 491, 296, 117], "600 K": [748, 550, 351, 150], "900 K": [770, 572, 373, 170]}, "second": {"300 K": [660, 462, 267, 92], "600 K": [754, 556, 358, 170], "900 K": [794, 596, 398, 202]}, "third": {"300 K": [646, 448, 252, 69], "600 K": [726, 528, 330, 136], "900 K": [763, 564, 366, 168]}}, "conductivity_over_relaxation_time_1e18_per_ohm_m_s": {"300 K": [0.0041, 0.04, 0.38, 2.6], "600 K": [0.0019, 0.019, 0.19, 1.5], "900 K": [0.0013, 0.013, 0.13, 1.1]}, "conductivity_over_relaxation_time_by_axis_1e18_per_ohm_m_s": {"best conducting": {"300 K": [0.0064, 0.064, 0.61, 4.7], "600 K": [0.0033, 0.033, 0.32, 2.7], "900 K": [0.0022, 0.022, 0.21, 1.8]}, "second": {"300 K": [0.0036, 0.035, 0.33, 2.0], "600 K": [0.0016, 0.016, 0.16, 1.3], "900 K": [0.0012, 0.012, 0.11, 1.0]}, "third": {"300 K": [0.0022, 0.022, 0.21, 1.1], "600 K": [0.00087, 0.0087, 0.084, 0.63], "900 K": [0.00053, 0.0053, 0.052, 0.43]}}, "fermi_level_below_the_valence_band_top_eV": {"300 K": [-0.15, -0.09, -0.02, 0.05], "600 K": [-0.36, -0.24, -0.12, 0.01], "900 K": [-0.59, -0.41, -0.23, -0.04]}, "conductivity_mass_in_electron_masses": {"300 K": [7.0, 7.0, 7.3, 11], "600 K": [15, 15, 15, 18], "900 K": [22, 22, 22, 26]}, "seebeck_mass_in_electron_masses": {"300 K": [4.0, 4.0, 4.0, 3.8], "600 K": [3.6, 3.5, 3.5, 3.2], "900 K": [3.0, 3.0, 3.0, 2.7]}, "highest_power_factor_over_relaxation_time_1e10_W_per_m_K2_s": {"300 K": 3.9, "600 K": 3.9, "900 K": 3.6}, "doping_at_that_power_factor_per_cm3": {"300 K": 3e+20, "600 K": 6e+20, "900 K": 8e+20}, "seebeck_coefficient_at_that_power_factor_microvolt_per_K": {"300 K": 183, "600 K": 196, "900 K": 200}, "gap_of_these_bands_eV": 2.73}, "structure": {"cell": {"a": 4.161, "b": 8.913, "c": 9.683, "alpha": 109.17, "beta": 102.21, "gamma": 88.6}, "sites": [["Tl", "2i", 0.1975, 0.344, 0.3215], ["C", "2i", 0.0097, 0.8825, 0.3057], ["C", "2i", 0.0241, 0.2258, 0.6232], ["C", "2i", 0.2023, 0.1278, 0.8288], ["C", "2i", 0.2679, 0.3501, 0.6801], ["C", "2i", 0.4462, 0.2485, 0.8895], ["C", "2i", 0.4768, 0.3555, 0.8164], ["O", "2i", 0.2927, 0.454, 0.6127], ["F", "2i", 0.1715, 0.0232, 0.8979], ["F", "2i", 0.1918, 0.7869, 0.5063], ["F", "2i", 0.252, 0.9959, 0.3648], ["F", "2i", 0.2789, 0.5309, 0.1214], ["F", "2i", 0.3446, 0.7394, 0.9811]], "relaxed_in": "r²SCAN+rVV10", "starting_structure": "a measured one from the Crystallography Open Database"}, "ground_state": {"method": "r²SCAN+rVV10", "program": "dft", "energy_above_hull_meV_per_atom": 357, "magnetic_order": "none"}, "notes_on_the_results": {"notes": ["The holes are so heavy that they may hop rather than move in bands, which the calculation assumes.", "The bands have a gap of 2.73 eV, against a gap of 2.80 eV without spin–orbit coupling.", "Within 0.3 eV of their top, the valence bands have maxima at the zone-boundary point k = (0.5, 0, 0) (one valley), at the zone-boundary point k = (0.5, 0, −0.5) (one valley, 0.15 eV lower) and at the zone-boundary point k = (0, 0.5, 0) (one valley, 0.21 eV lower). Here k is in the reciprocal axes of the conventional cell. Valleys with a barrier of under 15 meV between them count as one. Where two bands cross, the interpolation can make the crossing look like a valley.", "The sums count the calculated bands' states within 1.2 eV of the band edges, with BoltzTraP2's limit on the Fermi function's argument (fd._FD_XMAX) set to 60. For the second set, our script finds the mean squared velocity at each energy in bins of 0.005 meV, on up to eight randomly shifted k-meshes.", "BoltzTraP2 interpolated the bands from 948 k-points that symmetry leaves distinct, and misses further points near the edges by about 1 meV. The crystal's lattice planes lie up to 8.9 Å apart, so each k-point near a band edge was put on a line of 16 across the zone, at right angles to those planes. As a check, the sums were repeated with lines of half as many, and with a Fourier series that is smoother from one line to the next, each time with other random shifts. That changes the given tables of Seebeck coefficients and conductivities by 1% or less, with a coefficient's size taken as at least 86 μV/K and at most 500.", "The remaining notes are on the crystal's structure and ground state.", "Its volume ends 5% smaller than in the measured structure from which it began. The calculation leaves out thermal and zero-point expansion."]}, "run_times": {"this_property": ["r²SCAN single point, 2 runs (26 atoms): 7 s (36 k-points) and 14 s (128 k-points) on 16 vCPUs (AMD EPYC).", "r²SCAN single point with band energies, 3 runs (26 atoms, 36 k-points): from 9 s (bands at 30 k-points) to 22 s (bands at 128 k-points) on 16 vCPUs (AMD EPYC), summing to 42 s.", "r²SCAN+SOC single point with band energies, 2 runs (26 atoms, 36 k-points): 24 s (bands at 68 k-points) and 42 s (bands at 116 k-points) on 16 vCPUs (AMD EPYC).", "r²SCAN+SOC single point with band energies, 4 runs (26 atoms, 36 k-points): from 65 s (bands at 202 k-points) to 3.8 min (bands at 203 k-points) on 16 vCPUs (Intel Xeon), summing to 11 min.", "BoltzTraP2, band interpolation and Boltzmann transport, 3 runs (26 atoms, 8 bands): from 11 s (476 irreducible k-points) to 20 s (948 irreducible k-points) on 4 vCPUs (AMD EPYC), summing to 50 s.", "BoltzTraP2, band interpolation and search for valleys (26 atoms, 8 bands, 144 irreducible k-points): 3 s on 4 vCPUs (Intel Xeon).", "Together these used 3.6 vCPU-hours."]}}